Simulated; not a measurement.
{"formula": "GdHfN2", "space_group": "R-3m", "property": "magnetic ground state among collinear orders", "method": {"name": "r²SCAN", "program": "dft", "known_error": "On compounds whose moments are Gd's in our tests, it told rightly whether a magnet has a net moment or is an antiferromagnet in 74 of 88, and gave a net moment to 14 of the 68 antiferromagnets. Its competing phases and elements may have used any of our builds. Put on one zero, their energies agreed within 0.13 meV per atom in nine of ten, but about one magnetic run in fifty ended in another state."}, "notes": ["The moments are spins alone, and a site's is that within a sphere whose radius is about 0.4 of its atom's shortest bond.", "The values with spin–orbit coupling rest on a further run, with no atom moved and the spins started along c. All the others leave it out.", "r²SCAN can choose the wrong magnetic order in a metal."], "caution": "Some of these results are doubtful; see the notes after them.", "structure": {"cell": {"a": 3.311, "c": 16.65}, "sites": [["Gd", "3a", 0, 0, 0], ["Hf", "3b", 0, 0, 0.5], ["N", "6c", 0, 0, 0.2397]], "relaxed_in": "r²SCAN", "starting_structure": "a calculated one, made by putting other elements into a structure from the Materials Project or the Crystallography Open Database and relaxing it with the learned potential PET-OMat"}, "values": {"magnetic_order": "antiferromagnetic", "kind_of_order_is_decided_in_this_method": true, "net_moment_μB_per_formula_unit": 0.0, "site_moments_μB": {"Gd": [6.91, -6.91]}, "with_spin_orbit": {"sizes_of_spin_moments_μB": {"Gd": 6.88}}, "without_it_on_the_same_k_points": {"sizes_of_spin_moments_μB": {"Gd": 6.91}}, "list_of_orders": [{"order": "the ground state's order (spins opposed in 2/3 of the Gd–Gd pairs at 3.31 Å, 1/3 at 5.73 Å and 1/3 at 5.88 Å)", "energy_meV_per_magnetic_atom": -3.8}, {"order": "spins opposed in 1/3 of the Gd–Gd pairs at 3.31 Å, 2/3 at 5.73 Å and 1/6 at 5.88 Å", "energy_meV_per_magnetic_atom": -2.7}, {"order": "spins opposed in 2/3 of the Gd–Gd pairs at 3.31 Å, 2/3 at 5.73 Å and 1/3 at 5.88 Å", "energy_meV_per_magnetic_atom": -0.2}, {"order": "parallel spins", "energy_meV_per_magnetic_atom": 0}]}, "ground_state": {"method": "r²SCAN", "program": "dft", "energy_above_hull_meV_per_atom": 0}, "notes_on_the_results": {"notes": ["By their coarse meshes of k-points, the list's energies can be several meV off.", "Spins are opposed in 2/3 of the Gd–Gd pairs at 3.31 Å. The spins form (110) layers 1.7 Å apart, two up and two down.", "This is the lowest state found from seven collinear starts. The list's distances and energies, per Gd, are from rougher runs with fewer k-points, on the structure relaxed from parallel spins. With the two compared states relaxed and with the full k-points, this state lies 4.7 meV per Gd below parallel spins. The list leaves out further states, from +1.1 up."]}}